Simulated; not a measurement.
{"formula": "BaZrGe2O7", "space_group": "C2", "property": "band gap", "method": {"name": "HSE06, without phonons or spin–orbit coupling, but for the values that name the coupling", "program": "dft"}, "notes": ["Coordinates of k are in the reciprocal axes of the conventional cell."], "values": {"band_gap_eV": 5.63, "gap_type": "indirect", "valence_top_at": "zone-boundary point k = (0, 1, 0.5)", "conduction_bottom_at": "Γ", "least_direct_gap_eV": 5.69, "least_direct_gap_at": "Γ", "band_gap_with_spin_orbit_eV": 5.63}, "structure": {"cell": {"a": 7.39, "b": 8.972, "c": 4.878, "beta": 98.95}, "sites": [["Ba", "2a", 0, 0, 0], ["Zr", "2a", 0, 0.587, 0], ["Ge", "4c", 0.2139, 0.2656, 0.433], ["O", "2b", 0, 0.1872, 0.5], ["O", "4c", 0.1349, 0.7664, 0.2594], ["O", "4c", 0.1669, 0.4296, 0.2391], ["O", "4c", 0.2057, 0.628, 0.7733]], "relaxed_in": "r²SCAN", "starting_structure": "a calculated one from the Alexandria database"}, "ground_state": {"method": "r²SCAN", "program": "dft", "energy_above_hull_meV_per_atom": 49, "band_gap_eV": 4.5, "magnetic_order": "none"}, "notes_on_the_results": {"notes": ["Spin–orbit coupling doesn't change the gap in r²SCAN on this structure, and so is taken not to change HSE06's."], "on_the_method": {"known_error": "In our tests on crystals other than halides to which it gave 4 to 6 eV, HSE06 missed 14 measured band gaps by 0.4 eV on average, nearly always too narrow, and 28 edges of absorption by as much, either way."}}, "run_times": {"this_property": ["HSE06 single point with band energies (11 atoms, 36 k-points, bands at 5 k-points): 22 s on 16 vCPUs (AMD EPYC).", "r²SCAN+SOC single point with band energies (11 atoms, 64 k-points, with a search for the band edges over many further k-points): 29 s on 16 vCPUs (AMD EPYC).", "Together these used 14 vCPU-minutes.", "Of these, the runs added for a study of the band edges with spin–orbit coupling (methods run: r²SCAN+SOC) used 7.7 vCPU-minutes.", "A calculation may also rest on runs that weren't added for it."]}}